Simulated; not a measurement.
{"formula": "Ca2SnS4", "space_group": "Pnma", "property": "orbital make-up of the electronic states", "method": {"name": "r²SCAN+rVV10, with Löwdin's projections of the states", "program": "our DFT code", "known_error": "In our tests on 61 crystals, our DFT code and VASP agreed within 0.05 eV on a centre and 1 point on a share nine times in ten, but another choice of orbitals often changes a share by 10 to 60% of itself, and typically moves a centre by 0.1 eV, or by 0.3 for an early metal's d and 0.7 for a metal's p."}, "notes": ["Our DFT code projects the states on free atoms' orbitals, made orthogonal by Löwdin's method, and our own script averages over energy, so counts and shares are approximate.", "A shell's centre is the mean energy of the middle 80% of its filled states, over all its element's atoms, and its marks are the means around their 10% and 90% points. Its count includes its share of the bonds, so a formally empty shell has one too.", "Energies are from the valence-band top, and states are counted down to −17 eV. A shell may have gaps between its marks, so its centre is a mean and needn't be a level. Weight in a distant band can pull a mark far out, and the centre too.", "The shares of the highest filled and the lowest empty state are means over any states that are degenerate with them. Those within 0.3 eV can differ, since a flatter band nearby can outweigh that state.", "The rest of the states lies in shells that aren't named, such as most elements' outer s, or in no orbital, as between the atoms. Most metals' empty p shells aren't projected on, so their neighbours' counts and shares take in part of that weight.", "The empty d shell of Ca is projected on for the shares, and not for the counts.", "The d shell of Ca is wide enough to take in part of the neighbours' states, so its weight in the filled states can be too high.", "These states are calculated without spin–orbit coupling, which would split Sn 5p.", "The remaining notes are on the crystal's structure and ground state.", "The gap in r²SCAN+rVV10 is typically 20 to 30% too narrow, by our tests."], "structure": {"cell": {"a": 13.865, "b": 8.154, "c": 6.542}, "sites": [["Ca", "4a", 0, 0, 0], ["Ca", "4c", 0.2284, 0.25, 0.4909], ["Sn", "4c", 0.4071, 0.25, 0.915], ["S", "4c", 0.0653, 0.25, 0.7393], ["S", "4c", 0.407, 0.25, 0.2766], ["S", "8d", 0.1695, 0.5212, 0.2484]], "relaxed_in": "r²SCAN+rVV10", "starting_structure": "a calculated one from the Materials Project"}, "values": {"filled_shells": {"Sn 5s": {"electrons_per_atom": 1.1, "centre_eV": -7.87, "lower_mark_eV": -12.5, "upper_mark_eV": -5.8}, "Sn 5p": {"electrons_per_atom": 2.0, "centre_eV": null, "lower_mark_eV": null, "upper_mark_eV": -2.2}, "S 3p": {"electrons_per_atom": 5.0, "centre_eV": -1.41, "lower_mark_eV": -3.4, "upper_mark_eV": -0.4}}, "shares_within_0.3_eV_of_the_valence_band_top_percent": {"S 3p": 95, "Ca 3d": 3, "the rest": 2}, "shares_within_0.3_eV_of_the_conduction_band_bottom_percent": {"S 3p": 35, "Sn 5s": 32, "Ca 3d": 19, "Sn 5p": 1, "the rest": 13}, "shares_of_the_highest_filled_state_percent": {"S 3p": 98, "Ca 3d": 1, "the rest": 2}, "shares_of_the_lowest_empty_state_percent": {"S 3p": 29, "Sn 5s": 26, "Ca 3d": 11, "Sn 5p": 1, "the rest": 33}}, "ground_state": {"method": "r²SCAN+rVV10", "program": "our DFT code", "energy_above_hull_meV_per_atom": 22, "magnetic_order": "none"}, "notes_on_the_results": {"notes": ["Part of Sn 5p lies far down, among the s bands, which pull its lower mark down to −11.4 eV, and can pull its centre too, which comes out at −5.17 eV, so neither is given as a value."]}, "run_times": {"this_property": ["Our DFT code, r²SCAN+rVV10 single point with density of states, 2 runs (28 atoms, 36 k-points, 252-point k-mesh for the density of states): 48 to 62 s each on 16 vCPUs (AMD EPYC).", "Of these, the runs added for the analysis of the shells (methods run: r²SCAN+rVV10) used 13 vCPU-minutes.", "Of these, the runs added for the analysis of the band edges (methods run: r²SCAN+rVV10) used 17 vCPU-minutes.", "A calculation may also rest on runs that weren't added for it."]}}